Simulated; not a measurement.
{"formula": "Ca2Pt2Al3Sn", "space_group": "Cm", "property": "optical response and colour of a metal", "method": {"name": "r²SCAN", "program": "dft", "known_error": "In our tests on 21 metals, its reflectance near 633 nm missed the measured one by 4 percentage points in the median, but by 19 to 28 in copper, TiN and AuAl₂, and in an earlier test by 38 in VN."}, "notes": ["The spectrum is that of independent particles, without local fields or spin–orbit coupling. The free electrons' damping isn't calculated, but taken as 0.1 eV. The transitions between bands are smeared by 0.1 eV, and their lifetimes, which would smooth peaks and dips, are left out.", "A reflectance is a flat surface's at normal incidence, and the colour is that of its mirror reflection in daylight. They and ε are means over polarisations. The film is free-standing and has that mean ε, and the sunlight is AM1.5G. The sphere is far smaller than the wavelength, and a value for a range is a mean over photon energy.", "The lowest plasmon is taken as the first energy at which ε₁ rises through zero with an ε₂ under 2, or under 5 if that zero is sharp. The strongest peak of energy loss can lie far higher. Over 8 eV ε₁ often grazes zero, so the plasmon can be many eV wide, and another zero could have counted. Its energy hasn't been tested against measurement."], "structure": {"cell": {"a": 10.622, "b": 4.247, "c": 7.251, "beta": 90.31}, "sites": [["Ca", "2a", 0, 0, 0], ["Ca", "2a", 0.1242, 0, 0.4796], ["Pt", "2a", 0.2715, 0, 0.9847], ["Pt", "2a", 0.8404, 0, 0.4724], ["Al", "2a", 0.3941, 0, 0.2875], ["Al", "2a", 0.7199, 0, 0.1731], ["Al", "2a", 0.7239, 0, 0.7876], ["Sn", "2a", 0.425, 0, 0.6852]], "relaxed_in": "r²SCAN", "starting_structure": "a calculated one from the Open Quantum Materials Database"}, "values": {"unscreened_plasma_energy_of_free_electrons_eV": 4.39, "least_unscreened_plasma_energy_over_polarisations_eV": 3.89, "polarisation_of_plasmon_and_onset": "in the direction in which the crystal conducts best", "lowest_plasmon_eV": 14.48, "interband_onset_eV": null, "reflectance_percent": {"450 nm": 48, "550 nm": 48, "633 nm": 47, "650 nm": 48}, "permittivity_at_633_nm": {"ε1": 1.4, "ε2": 14}, "interband_ε2": {"0.5 eV": 62, "0.75 eV": 40, "1 eV": 24, "1.25 eV": 18, "1.5 eV": 16, "2 eV": 14, "3 eV": 13, "5 eV": 5.1}, "colour_CIELAB": {"L*": 74, "a*": 0, "b*": -1, "C*": 1}, "sunlight_absorbed_by_an_opaque_piece_percent": 43, "daylight_through_a_10_nm_film_percent": 30, "width_of_hyperbolic_range_eV": 0.0, "absorption_of_a_small_sphere_in_water_um2_per_um3": {"400 to 700 nm": 18, "700 to 1350 nm": 7.3}, "mean_interband_ε2_from_800_to_2500_nm": 29}, "ground_state": {"method": "r²SCAN", "program": "dft", "energy_above_hull_meV_per_atom": 60, "magnetic_order": "none"}, "notes_on_the_results": {"notes": ["The free electrons' plasma energy is 4.39 eV (5.1 along b, 4.0 at 39° from c and 3.9 at 39° from a). The plasmon is given for light polarised in the direction in which the crystal conducts best. That polarisation's ε₁ first rises through zero at 2.05 eV, but with an ε₂ of 10 that is too damped to count as a plasmon. The lowest zero that is sharp, or has little loss, is the plasmon at 14.48 eV.", "Up to 8 eV, the mean ε₂ of the transitions between bands has a local peak of 67 at 0.4 eV. For light polarised in the direction in which the crystal conducts best, the ε₂ of the transitions between bands is already over 1 at 0.3 eV, the lowest energy that is looked at, so no onset is given. A clear window, in which it stays under 1 just above the plasmon, is looked for only where the plasmon lies under 5 eV.", "At 633 nm, by axis, ε is −1.4 + 10i along b, −0.75 + 14i at 7° from c and 6.3 + 17i nearly perpendicular to the bc plane. Depending on the polarisation, the reflectance runs from 46 to 48%, a contrast of 3 points by the unrounded values.", "The absorption of a small sphere of it in water has no strong, clear peak between 0.5 and 5 eV, but rises to 84 μm² per μm³ by 5 eV. The sphere's plasmon needs ε₁ near −3.5 and a small ε₂.", "From 4.89 eV to 6.66 eV, ε₁ is negative for one polarisation and positive for another, and that is the widest of several such stretches. But to count as hyperbolic it has to be larger in size than ε₂ in both, and no such range is 0.05 eV wide. Within that stretch it comes nearest at 5.72 eV, where ε is −1.4 + 4.2i along c and 1.2 + 4.6i along a."]}, "run_times": {"this_property": ["r²SCAN single point with independent-particle optics (8 atoms, 360 k-points, 109 bands, k·p interpolation between the k-points): 2.5 min on 4 vCPUs (AMD EPYC)."]}}